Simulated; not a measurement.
{"material": "amorphous B₇₇C₁₂Si₆N₅ at 1.938 g/cm³", "nominal_atomic_percent": {"B": 77.0, "C": 12.0, "N": 5.0, "Si": 6.0}, "how_its_cells_were_made": "Learned potentials (NEPs) cooled 6 melts of about 100 atoms (starting temperature 2600 to 2900 K) at 5.8 to 6.4 K/ps, at the stated density. Of several coolings of each, the amorphous one of lowest energy was annealed by the learned potential PET-MAD. The amorphous ones were 6 from NEP89. VASP, in r²SCAN+rVV10 without spin, then relaxed each glass's atoms at 0 K. Springs hindered gas molecules from forming while it was hot. The density is an input. So fast a quench leaves far more dangling bonds than a real film has, and the composition may really crystallise or unmix.", "cell": "Number 6 of 6. One cell's values scatter about the glass's.", "atoms_in_the_cell": {"B": 77, "C": 12, "N": 5, "Si": 6}, "structure": {"method": "A learned potential's quench, last relaxed in r²SCAN+rVV10 by our DFT code.", "cubic_cell_side_angstrom": 10.135, "positions_angstrom": {"B": [[4.78, 8.81, 7.09], [5.39, 2.68, 3.77], [5.9, 6.02, 1.59], [1.97, 0.01, 9.36], [0.39, 1.15, 1.38], [4.06, 9.67, 4.13], [4.54, 3.51, 7.13], [5.57, 3.1, 1.8], [7.82, 8.9, 0.31], [5.03, 4.4, 9.53], [7.99, 7.55, 4.55], [6.94, 3.98, 7.85], [2.82, 8.32, 8.77], [3.26, 1.4, 10.11], [7.47, 4.44, 0.22], [8.84, 2.6, 4.12], [6.15, 9.74, 6.25], [4.75, 0.47, 5.63], [6.21, 7.7, 0.41], [1.13, 7.74, 6.96], [4.4, 6.57, 2.28], [2.85, 5.88, 0.87], [2.68, 6.49, 2.51], [2.4, 1.48, 8.49], [2.31, 8.97, 4.43], [7.21, 8.51, 3.17], [1.69, 7.5, 3.61], [2.1, 1.75, 1.82], [4.41, 1.27, 4.14], [0.46, 4.53, 1.56], [6.55, 2.07, 2.49], [4.5, 5.38, 0.78], [0.84, 9.03, 3.39], [7.58, 9.73, 6.88], [8.89, 2.72, 6.67], [7.58, 7.71, 1.64], [3.23, 3.34, 5.86], [2.63, 3.13, 2.64], [0.2, 9.13, 6.67], [0.37, 0.03, 0.07], [5.81, 7.68, 2.26], [9.05, 9.68, 7.65], [0.17, 6.99, 0.49], [2.0, 7.36, 0.8], [10.07, 9.71, 2.06], [1.92, 7.3, 5.34], [1.48, 6.21, 9.6], [7.44, 3.54, 1.96], [0.86, 3.35, 2.74], [0.14, 4.97, 10.04], [5.1, 8.75, 5.38], [9.25, 1.39, 0.11], [3.71, 2.95, 4.06], [0.84, 1.58, 5.14], [2.63, 1.97, 5.0], [5.85, 6.04, 9.87], [0.76, 9.92, 5.02], [3.05, 3.24, 0.92], [5.46, 8.71, 3.62], [8.92, 9.85, 9.38], [1.79, 4.5, 0.27], [3.49, 9.26, 5.78], [2.93, 1.54, 3.33], [2.65, 8.83, 0.39], [8.86, 1.13, 1.87], [2.16, 4.66, 2.01], [2.77, 3.11, 9.22], [6.05, 1.17, 0.83], [8.31, 9.4, 1.89], [7.69, 0.49, 0.6], [9.58, 8.62, 0.51], [0.75, 3.41, 5.51], [2.02, 0.28, 0.91], [1.47, 2.86, 7.53], [1.89, 9.01, 6.11], [6.75, 8.67, 4.88], [8.36, 6.17, 1.72]], "C": [[4.73, 0.81, 0.22], [1.89, 4.07, 6.44], [6.56, 4.79, 9.15], [0.27, 2.33, 6.63], [7.48, 6.16, 4.67], [4.54, 3.79, 0.96], [8.11, 2.3, 2.72], [9.83, 5.85, 1.41], [7.24, 5.08, 1.67], [1.94, 6.96, 8.22], [4.03, 3.78, 8.55], [0.23, 2.96, 4.12]], "N": [[8.25, 3.35, 7.83], [8.14, 2.66, 5.39], [5.95, 3.66, 6.8], [7.05, 5.08, 4.8], [4.21, 8.64, 8.34]], "Si": [[4.66, 9.05, 10.08], [9.93, 7.95, 4.88], [6.58, 3.39, 5.21], [8.98, 3.34, 9.47], [2.35, 5.88, 6.72], [3.58, 1.53, 6.85]]}}, "density": {"method": "It's an input.", "g_per_cm3": 1.94}, "pressure": {"method": "The static pressure at that density, in r²SCAN+rVV10 by our DFT code.", "known_error": "It was within 1.5 GPa of VASP's in 19 films. It depends on the quench, and isn't a prediction of a deposited film's stress.", "gpa": -10.0}, "thermal_conductivity": {"method": "Calculated by the harmonic theory of Allen and Feldman, in r²SCAN+rVV10 without spin, by our plane-wave PAW DFT code. That relaxed the cell's atoms again at its volume, to 0.003 eV/Å, and found its force constants by perturbation theory, at 500 eV and the k-point (¼, ¼, ¼). They were interpolated to 4×4×4 wavevectors. The long-ranged forces of the Born charges are left out in this cell, where the filled and empty levels at that k-point, which may be a defect's, lie within 0.5 eV, and the levels there are smeared by 0.05 eV. A mode's diffusivity sums its couplings to the others by the heat flux, and we gave that sum's delta function a Gaussian's standard deviation of 1.9 meV, which is four spacings of the lower half of the modes. The modes have Bose–Einstein statistics, and the structure is frozen at every temperature. Anharmonicity, the long free paths of sound waves, any electrons' heat and a film's interfaces are left out.", "known_error": "It failed its check, and can read far too low. For 17 films of silicon nitride, silicon and carbon at room temperature, it gave a median 0.7 of the measured value, and 0.4 to 1.0 for eight in ten. It told them apart no better than one constant does. Hydrogenated silicon came out at a third of the measured value, and a bulk diamond-like carbon at under a tenth. Three carbon films read 0.8 to 1.5 at room temperature, and 0.4 to 0.9 at 100 K.", "cautions": ["Some of these results are doubtful; see the notes after them."], "at_300_k_w_per_m_k": 1.17, "along_x_y_and_z_at_300_k_w_per_m_k": [1.35, 1.01, 1.14], "by_temperature_w_per_m_k": {"100 K": 0.423, "150 K": 0.682, "200 K": 0.891, "250 K": 1.05, "300 K": 1.17, "400 K": 1.32, "500 K": 1.41, "600 K": 1.46}, "notes_on_the_results": {"cautions": ["In this cell, halving or doubling the Gaussian changes the value at 100 K by 24%."]}}, "notes_on_the_results": {"remarks": ["The cells that count have small voids, as 3% of their volume lies over 2.5 Å from any atom."]}, "run_times": ["r²SCAN+rVV10 relaxation, perturbation theory and Allen–Feldman sums in our DFT code (100 atoms): 359 s on 16 vCPUs (AMD EPYC)."]}